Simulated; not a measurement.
{"formula": "Li3Sr2Br7", "space_group": "Cmc2_1", "property": "electric field gradients and quadrupole couplings", "method": {"name": "r²SCAN+rVV10", "program": "dft", "known_error": "In our tests on 74 crystals, 83 quadrupole couplings of various elements lay typically 10% from the measured ones, and within 25% four times in five, though small ones can be far off."}, "notes": ["The gradients are for atoms at rest. Vzz is the tensor's principal value of largest size. A coupling is the size of eQVzz/h, for the isotope's tabulated quadrupole moment Q (Stone, IAEA, INDC(NDS)-0833, 2021). A site's number counts its element's sites in the structure's order.", "The remaining notes are on the crystal's structure and ground state.", "The gap of a halide in r²SCAN+rVV10 is typically 25 to 35% too narrow, by our tests."], "caution": "Some of these results are doubtful; see the notes after them.", "structure": {"cell": {"a": 26.584, "b": 7.33, "c": 7.273}, "sites": [["Li", "4a", 0, 0.2272, 0], ["Li", "8b", 0.2155, 0.3045, 0.026], ["Sr", "8b", 0.105, 0.2388, 0.5085], ["Br", "4a", 0, 0.0984, 0.6586], ["Br", "8b", 0.0694, 0.3989, 0.1553], ["Br", "8b", 0.1492, 0.1117, 0.8619], ["Br", "8b", 0.2096, 0.3747, 0.3831]], "relaxed_in": "r²SCAN+rVV10", "starting_structure": "a calculated one from the Alexandria database"}, "values": {"sites": {"Li1": {"Vzz_1e21_V_per_m2": 0.067, "asymmetry": 0.75, "isotope": "7Li", "quadrupole_coupling_size_MHz": 0.065, "highest_NQR_line_MHz": 0.035}, "Li2": {"Vzz_1e21_V_per_m2": -0.041, "asymmetry": 0.11, "isotope": "7Li", "quadrupole_coupling_size_MHz": 0.04, "highest_NQR_line_MHz": 0.02}, "Sr": {"Vzz_1e21_V_per_m2": 4.52, "asymmetry": 0.65, "isotope": "87Sr", "quadrupole_coupling_size_MHz": 33.3, "highest_NQR_line_MHz": 5.36}, "Br1": {"Vzz_1e21_V_per_m2": -5.75, "asymmetry": 0.01, "Vzz_axis": "at 59° to its shortest bond (to Li)", "isotope": "79Br", "quadrupole_coupling_size_MHz": 42.9, "highest_NQR_line_MHz": 21.5}, "Br2": {"Vzz_1e21_V_per_m2": -9.9, "asymmetry": 0.33, "Vzz_axis": "at 86° to its shortest bond (to Li)", "isotope": "79Br", "quadrupole_coupling_size_MHz": 73.9, "highest_NQR_line_MHz": 37.6}, "Br3": {"Vzz_1e21_V_per_m2": -9.92, "asymmetry": 0.41, "Vzz_axis": "at 86° to its shortest bond (to Li)", "isotope": "79Br", "quadrupole_coupling_size_MHz": 74.1, "highest_NQR_line_MHz": 38.0}, "Br4": {"Vzz_1e21_V_per_m2": 3.44, "asymmetry": 0.9, "Vzz_axis": "at 40° to its shortest bond (to Li)", "isotope": "79Br", "quadrupole_coupling_size_MHz": 25.7, "highest_NQR_line_MHz": 14.5}}}, "ground_state": {"method": "r²SCAN+rVV10", "program": "dft", "energy_above_hull_meV_per_atom": 75, "magnetic_order": "none"}, "notes_on_the_results": {"notes": ["By Löwdin's projections, Br1's p orbital along the axis of Vzz holds 1.88 electrons, and the two across it 1.85 each on average; Br2's p orbital along the axis of Vzz holds 1.89 electrons, and the two across it 1.83 each on average; Br3's p orbital along the axis of Vzz holds 1.89 electrons, and the two across it 1.83 each on average. These counts move charge from anions to cations, so they compare only between sites with like neighbours, and to about 0.03 electron. In our tests an imbalance of under 0.2 electron followed the gradient poorly.", "Where the asymmetry is near 1, Vzz's sign and axis say little."]}, "run_times": {"this_property": ["r²SCAN+rVV10 single point with electric field gradients (24 atoms, 75 k-points): 10 s on 16 vCPUs (AMD EPYC).", "r²SCAN+rVV10 single point (24 atoms, 75 k-points): 32 s on 16 vCPUs (Intel Xeon).", "Together these used 11 vCPU-minutes."]}}